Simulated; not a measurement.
{"formula": "Ca4BiSbO", "space_group": "I4mm", "property": "phonon spectrum", "method": {"name": "harmonic phonons by finite displacements in r²SCAN+rVV10", "program": "The DFT code for the forces and phonopy 4.13 for the interpolation, with our own scripts for the force constants and sums", "known_error": "In our tests of r²SCAN on insulators without moments, the highest optical frequency at Γ, without any longitudinal shift, was typically 1.3% from the measured one (91 crystals) and the entropy at 298 K 1.2% (62), with nine in ten within about 6 and 4%, but one soft polar mode was 30% too low."}, "notes": ["The force constants are from frozen waves at 4 distinct wavevectors, on a superlattice that is at least 9 Å across.", "The LO–TO splitting is from Born charges and ε∞ found by perturbation theory with r²SCAN.", "The optical frequencies at Γ are without the shift of the longitudinal modes.", "On a superlattice under 10 Å across the displacements may be off by 5% or more, since it has few of the long waves on which they rest.", "The sums over the modes are given whether or not the crystal survives to each temperature, and leave out anharmonicity and thermal expansion.", "An instability between the calculated wavevectors could be missed, as could a weak one to a uniform strain.", "The Debye temperature is that of a Debye spectrum with the same mean frequency, and can lie far from the usual one, which rests on the sound waves.", "The dispersion's lines are in the reciprocal axes of the conventional cell, and run from Γ up to the wave that doubles the primitive cell. A point with * is interpolated, which is least sure for the lowest branches, and can make a real mode imaginary. At ζ = 0 the longitudinal modes have their shift for that direction. On a superlattice under 10 Å across, a low mode with * can be off by half or more, as one was in our test of HfVGe.", "Wavevectors q are in the reciprocal axes of the conventional cell.", "The vibrations are calculated without spin–orbit coupling, which can shift them with such heavy atoms.", "The remaining notes are on the crystal's structure and ground state.", "Without spin–orbit coupling, the gap in r²SCAN+rVV10 of a compound of Pb, Bi or Po can be far wider than the real one, as it is in PbTe and Bi₂Te₃.", "With spin–orbit coupling a gap in r²SCAN+rVV10 is usually too narrow, so it needn't be nearer the real one than the gap without."], "structure": {"cell": {"a": 4.687, "c": 16.396}, "sites": [["Ca", "2a", 0, 0, 0], ["Ca", "2a", 0, 0, 0.3306], ["Ca", "4b", 0, 0.5, 0.1594], ["Bi", "2a", 0, 0, 0.8015], ["Sb", "2a", 0, 0, 0.5223], ["O", "2a", 0, 0, 0.1531]], "relaxed_in": "r²SCAN+rVV10", "starting_structure": "a calculated one from the Alexandria database"}, "values": {"has_imaginary_modes": false, "highest_frequency_cm-1": 419, "optical_frequencies_at_gamma_cm-1": [72, 72, 95, 117, 131, 131, 146, 146, 152, 152, 155, 161, 184, 249, 249, 308, 339, 339], "highest_longitudinal_frequency_at_gamma_cm-1": 385, "frequencies_at_zone_boundary_cm-1": {"q = (0, 0, 1)": [36, 36, 66, 66, 72, 80, 135, 135, 142, 142, 147, 152, 152, 159, 161, 207, 249, 249, 334, 339, 339], "q = (1/2, 0, 1/2)": [54, 69, 74, 91, 92, 102, 118, 122, 133, 136, 149, 166, 174, 195, 209, 209, 228, 244, 277, 342, 419], "q = (1/2, 1/2, 0)": [70, 71, 78, 86, 99, 99, 113, 115, 122, 136, 140, 152, 160, 171, 194, 198, 227, 268, 334, 395, 396]}, "dispersion_cm-1": {"(ζ, 0, 0)": {"ζ = 0": [0, 0, 0, 72, 72, 95, 117, 131, 146, 147, 151, 152, 155, 161, 163, 184, 249, 256, 308, 339, 385], "ζ = 1/4*": [45, 49, 62, 77, 79, 98, 122, 128, 133, 144, 148, 158, 164, 175, 187, 195, 236, 266, 285, 340, 403], "ζ = 1/2*": [53, 69, 74, 92, 92, 102, 115, 122, 136, 139, 149, 160, 177, 195, 209, 209, 227, 245, 277, 342, 419], "ζ = 3/4*": [42, 56, 69, 77, 85, 93, 113, 133, 138, 140, 152, 158, 164, 165, 200, 204, 237, 261, 290, 341, 391], "ζ = 1": [36, 36, 66, 66, 72, 80, 135, 135, 142, 142, 147, 152, 152, 159, 161, 207, 249, 249, 334, 339, 339]}, "(ζ, ζ, 0)": {"ζ = 0": [0, 0, 0, 72, 72, 95, 117, 131, 146, 147, 151, 152, 155, 161, 163, 184, 249, 256, 308, 339, 385], "ζ = 1/8*": [32, 33, 56, 72, 75, 97, 119, 134, 138, 146, 147, 151, 160, 169, 176, 192, 240, 266, 295, 346, 390], "ζ = 1/4*": [55, 59, 69, 84, 89, 98, 125, 128, 138, 139, 141, 148, 162, 181, 190, 214, 226, 267, 289, 365, 397], "ζ = 3/8*": [67, 73, 75, 87, 94, 102, 115, 123, 125, 136, 143, 149, 162, 183, 190, 197, 239, 258, 319, 386, 398], "ζ = 1/2": [70, 71, 78, 86, 99, 99, 113, 115, 122, 136, 140, 152, 160, 171, 194, 198, 227, 268, 334, 395, 396]}, "(0, 0, ζ)": {"ζ = 0": [0, 0, 0, 72, 72, 106, 129, 131, 131, 147, 147, 152, 152, 161, 183, 201, 249, 249, 335, 339, 339], "ζ = 1/4*": [13, 13, 22, 71, 71, 104, 131, 132, 132, 146, 146, 152, 152, 161, 180, 202, 249, 249, 335, 339, 339], "ζ = 1/2*": [24, 24, 42, 69, 69, 98, 133, 133, 135, 144, 144, 152, 152, 161, 173, 204, 249, 249, 335, 339, 339], "ζ = 3/4*": [33, 33, 60, 67, 67, 89, 134, 134, 142, 143, 143, 152, 152, 161, 165, 206, 249, 249, 334, 339, 339], "ζ = 1": [36, 36, 66, 66, 72, 80, 135, 135, 142, 142, 147, 152, 152, 159, 161, 207, 249, 249, 334, 339, 339]}}, "density_of_states": {"bin_width_cm-1": 25, "percent_of_modes": [0, 2, 11, 13, 9, 16, 11, 8, 6, 5, 4, 3, 1, 2, 2, 3, 2]}, "mean_frequency_cm-1": 170, "mean_frequency_by_element_cm-1": {"Ca": 175, "Bi": 76, "Sb": 103, "O": 307}, "debye_temperature_of_the_mean_frequency_K": 325, "widest_gap_cm-1": 0, "zero_point_energy_meV_per_atom": 31.5, "vibrational_free_energy_meV_per_atom": {"50 K": 31, "100 K": 27, "200 K": 7, "298 K": -24, "600 K": -161, "1000 K": -403}, "vibrational_entropy_J_per_K_mol_atoms": {"50 K": 4.0, "100 K": 12.3, "200 K": 25.5, "298 K": 34.5, "600 K": 51.3, "1000 K": 63.9}, "isochoric_heat_capacity_J_per_K_mol_atoms": {"50 K": 7.9, "100 K": 15.9, "200 K": 21.6, "298 K": 23.3, "600 K": 24.5, "1000 K": 24.8}, "isochoric_specific_heat_at_298_K_J_per_g_K": 0.322, "mean_on_site_force_constant_N_per_m": {"Ca": 82, "Bi": 80, "Sb": 86, "O": 99}, "rms_displacement_along_one_axis_at_298_K_Å": {"Ca": 0.101, "Bi": 0.091, "Sb": 0.091, "O": 0.118}, "rms_displacement_along_one_axis_at_0_K_Å": {"Ca": 0.053, "Bi": 0.034, "Sb": 0.039, "O": 0.066}, "rms_displacement_by_axis_at_298_K_Å": {"Ca": {"c": 0.109, "perpendicular to c": 0.097}, "Bi": {"c": 0.085, "perpendicular to c": 0.094}, "Sb": {"c": 0.089, "perpendicular to c": 0.092}, "O": {"c": 0.169, "perpendicular to c": 0.081}}}, "ground_state": {"method": "r²SCAN+rVV10", "program": "dft", "energy_above_hull_meV_per_atom": 0, "magnetic_order": "none"}, "notes_on_the_results": {"notes": ["The zone's boundary is listed only where a wave doubles the cell. The softest mode there has 52% of its kinetic energy on Bi, 26% on Ca and 20% on Sb, and moves the atoms mostly perpendicular to c. Bi moves furthest.", "The spectrum has no gap wider than 6 cm⁻¹."]}, "run_times": {"this_property": ["r²SCAN+rVV10 single point (7 atoms, 200 k-points): 21 s on 4 vCPUs (AMD EPYC).", "r²SCAN+rVV10 single point, 39 runs: from 10 s (7 atoms, 200 k-points) to 31 s (14 atoms, 100 k-points) on 16 vCPUs, summing to 13 min.", "r²SCAN DFPT permittivity and Born charges with their ground state (7 atoms, 147 k-points, 1,176-point k-mesh for the density and further k-points of its own for the field's response): 87 s on 16 vCPUs (AMD EPYC).", "phonopy, phonon spectrum and thermal properties from given force constants (7 atoms): 2 s on 4 vCPUs (AMD EPYC).", "phonopy, phonon density of states from given force constants (7 atoms): 2 s on 4 vCPUs (AMD EPYC).", "phonopy, phonon dispersion from given force constants (7 atoms): 1 s on 4 vCPUs (AMD EPYC).", "Together these used 3.8 vCPU-hours."]}}